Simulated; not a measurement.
{"material": "amorphous Al₃₁Ti₃₀Hf₂₈Sr₁₁ oxide", "family": "amorphous high-κ oxides", "design": {"base": "Hf", "second": "Ti", "second_percent": 30, "third": "Sr", "third_percent": 11, "fourth": "Al", "fourth_percent": 31, "nitrogen": 0}, "nominal_atomic_percent": {"Al": 11.33, "Hf": 10.24, "O": 63.44, "Sr": 4.02, "Ti": 10.97}, "method": "One cell of this glass, which learned potentials quenched from the melt and DFT then relaxed. One cell's values scatter about the glass's. Springs kept the hot anions from pairing. So fast a quench leaves more disorder than a real glass has, and the composition may really crystallise or unmix. VASP then calculated the cells in r²SCAN+rVV10 at one k-point, without spin. A cell counts as relaxed if no force is over 0.15 eV/Å. A learned potential proposes how the ions follow a strain or a field, and directions in which it slides are pinned. That can leave one cell's modulus a fifth too high. The moduli are Voigt's averages, an upper bound. Neighbours are counted within 1.32 times the cation's usual distance to its three nearest anions, and their means are over the cations. The mean bond length averages each kind of bond's median. The formation energy is from the elements' crystals and molecules, whose runs had their own cutoff and k-meshes, with no correction. The electrons' responses are plain r²SCAN's. The spectrum is of independent electrons on a finer mesh, with the empty bands raised by HSE06's shift. Tauc's line is fitted where α is 30,000 to 200,000 per cm, and no gap is given where it ends well below the cells' lowest transitions. The index is at 633 nm, from ε∞ in a finite field, with that spectrum's dispersion.", "check_against_measurements": {"summary": "Against measurements on dense films and bulk glasses of oxides and oxynitrides, this method's mean error, and its root-mean-square error in a change, were: density 1% low and 5% (45 cases); Young's modulus 18% low and 21% (29 cases); index 1% high and 3% (34 cases); dielectric constant κ 3% low and 37% (76 cases); Tauc gap 13% low and 23% (31 cases, and 1 with no value). Over amorphous materials of all sorts, they were 1% high and 2% for 50 bond lengths, and 1% high and 13% for 53 coordination numbers. No formation energy or thermal conductivity was compared.", "properties": {"density": {"bar": "met", "least_change_taken_as_resolved": "12%"}, "Young's modulus": {"bar": "missed, with an error in a change of 21% (23% among films), against a bar of 11% and 64% for predicting no change", "least_change_taken_as_resolved": "26%"}, "refractive index": {"bar": "missed, with an error in a change of 4.1% among films, against a bar of 3.5% and 19% for predicting no change", "least_change_taken_as_resolved": "7%"}, "dielectric constant κ": {"bar": "missed, with an error in a change of 37% (45% among films), against a bar of 15% and 90% for predicting no change", "least_change_taken_as_resolved": "57%"}, "Tauc gap": {"bar": "missed, with an error in a change of 23%, against a bar of 9% and 39% for predicting no change", "least_change_taken_as_resolved": "26%"}, "mean bond length": {"bar": "missed, with an error in a change of 2.7% among films, against a bar of 2% and 22% for predicting no change", "least_change_taken_as_resolved": "4%"}, "mean coordination number": {"bar": "missed, with an error in a change of 13% (15% among films), against a bar of 10% and 69% for predicting no change", "least_change_taken_as_resolved": "17%"}}}, "atoms_in_the_cell": {"Al": 12, "Hf": 10, "O": 64, "Sr": 4, "Ti": 11}, "density_g_per_cm3": 5.596, "mean_coordination": 5.946, "mean_bond_length_angstrom": 2.078, "formation_energy_ev_per_atom": -3.411, "static_dielectric_constant": 17.48, "refractive_index": 2.034, "tauc_gap_ev": 4.319, "electronic_dielectric_constant": 3.988, "hse06_gap_between_levels_at_gamma_ev": 4.332, "failures": ["It gave no elastic constants. They came out unstable, which this method's noise can cause."], "structure_from_the_learned_potential": {"cubic_cell_side_angstrom": 10.597, "positions_angstrom": {"Al": [[4.174, 5.784, 9.246], [5.256, 1.301, 2.166], [6.451, 2.959, 0.305], [6.2, 6.382, 0.534], [3.854, 4.375, 1.379], [2.782, 0.667, 4.101], [10.496, 8.124, 8.288], [0.265, 7.644, 5.354], [5.333, 6.143, 3.485], [9.348, 5.181, 7.056], [3.92, 8.833, 4.875], [4.803, 8.691, 7.548]], "Hf": [[1.117, 2.036, 1.26], [1.602, 2.968, 7.02], [6.758, 10.565, 4.848], [10.467, 10.111, 10.546], [7.114, 4.172, 4.905], [2.582, 6.173, 6.653], [6.298, 4.203, 7.988], [9.231, 1.942, 5.601], [1.503, 4.701, 9.901], [8.572, 2.14, 2.452]], "O": [[5.957, 8.043, 1.248], [0.323, 9.932, 8.489], [0.862, 8.108, 9.891], [0.158, 8.937, 4.205], [2.798, 4.343, 5.833], [4.253, 1.727, 3.647], [2.315, 6.313, 8.683], [8.482, 4.124, 8.383], [3.153, 5.63, 0.21], [8.831, 8.917, 7.662], [4.903, 2.928, 1.222], [5.172, 9.793, 5.839], [10.586, 0.223, 6.175], [3.12, 9.426, 8.328], [5.903, 10.294, 3.063], [2.405, 3.414, 0.659], [9.41, 6.732, 5.794], [9.889, 1.008, 1.304], [7.408, 5.438, 6.613], [7.461, 2.06, 4.361], [4.501, 0.183, 1.009], [8.246, 3.323, 0.371], [9.625, 6.534, 8.395], [3.187, 8.479, 0.787], [6.964, 6.342, 4.214], [5.632, 4.998, 10.041], [10.358, 5.603, 0.205], [5.211, 5.562, 1.853], [2.563, 3.601, 8.597], [3.385, 9.686, 3.326], [0.567, 4.805, 7.052], [6.461, 7.844, 7.153], [10.517, 9.201, 1.755], [3.815, 7.706, 6.325], [4.56, 5.231, 7.625], [9.009, 0.788, 9.389], [2.272, 1.167, 7.643], [5.904, 9.725, 8.698], [7.653, 8.803, 4.881], [7.135, 6.92, 9.534], [4.399, 7.568, 3.668], [1.53, 0.82, 2.837], [9.124, 3.948, 5.594], [6.165, 2.566, 9.217], [10.082, 6.17, 2.889], [6.883, 1.61, 1.513], [10.407, 3.499, 2.036], [7.963, 0.617, 6.505], [1.007, 8.034, 6.917], [0.206, 3.041, 9.989], [7.94, 6.151, 1.081], [10.164, 1.863, 3.924], [6.192, 3.131, 6.366], [1.549, 0.569, 10.58], [5.153, 4.575, 4.36], [8.608, 0.029, 3.346], [8.039, 4.09, 2.97], [1.59, 6.597, 4.867], [2.578, 10.043, 5.486], [2.92, 4.26, 3.007], [2.246, 2.171, 5.097], [4.495, 7.52, 9.125], [10.143, 2.241, 7.47], [8.877, 8.575, 10.219]], "Sr": [[0.614, 4.428, 4.222], [3.973, 1.173, 9.438], [8.103, 8.317, 2.488], [1.653, 7.579, 2.483]], "Ti": [[8.966, 6.731, 10.113], [9.308, 5.015, 1.832], [7.246, 8.591, 8.722], [1.709, 10.197, 7.068], [3.659, 3.429, 4.396], [7.577, 7.229, 5.771], [9.389, 0.13, 7.647], [10.431, 10.425, 3.204], [9.163, 2.734, 9.392], [4.613, 9.193, 1.893], [2.758, 8.125, 9.673]]}}, "structure_relaxed_by_dft": {"cubic_cell_side_angstrom": 10.597, "positions_angstrom": {"Al": [[4.156, 5.776, 9.241], [5.249, 1.301, 2.16], [6.448, 2.97, 0.308], [6.195, 6.382, 0.529], [3.84, 4.374, 1.386], [2.783, 0.664, 4.101], [10.488, 8.13, 8.288], [0.268, 7.64, 5.353], [5.341, 6.136, 3.483], [9.355, 5.192, 7.05], [3.929, 8.832, 4.875], [4.786, 8.676, 7.558]], "Hf": [[1.108, 2.028, 1.249], [1.608, 2.953, 7.027], [6.77, 10.571, 4.836], [10.458, 10.104, 10.55], [7.121, 4.175, 4.908], [2.587, 6.159, 6.66], [6.303, 4.225, 7.994], [9.23, 1.934, 5.596], [1.493, 4.709, 9.902], [8.574, 2.148, 2.455]], "O": [[5.965, 8.041, 1.238], [0.308, 9.933, 8.486], [0.866, 8.123, 9.885], [0.146, 8.941, 4.216], [2.797, 4.326, 5.837], [4.25, 1.726, 3.643], [2.305, 6.315, 8.687], [8.49, 4.154, 8.396], [3.153, 5.625, 0.207], [8.83, 8.917, 7.66], [4.889, 2.929, 1.207], [5.184, 9.796, 5.822], [0.006, 0.241, 6.173], [3.119, 9.421, 8.321], [5.908, 10.297, 3.049], [2.375, 3.434, 0.679], [9.42, 6.717, 5.79], [9.884, 1.001, 1.307], [7.414, 5.446, 6.619], [7.47, 2.068, 4.374], [4.495, 0.182, 1.004], [8.246, 3.338, 0.387], [9.636, 6.537, 8.387], [3.193, 8.47, 0.795], [6.969, 6.337, 4.218], [5.629, 5.001, 10.027], [10.359, 5.605, 0.21], [5.208, 5.557, 1.85], [2.564, 3.609, 8.601], [3.385, 9.685, 3.32], [0.572, 4.792, 7.059], [6.452, 7.846, 7.15], [10.51, 9.192, 1.76], [3.805, 7.71, 6.324], [4.549, 5.243, 7.612], [9.003, 0.796, 9.403], [2.258, 1.155, 7.647], [5.895, 9.731, 8.693], [7.65, 8.794, 4.873], [7.142, 6.903, 9.516], [4.426, 7.574, 3.672], [1.529, 0.823, 2.836], [9.13, 3.947, 5.608], [6.2, 2.572, 9.213], [10.081, 6.176, 2.887], [6.878, 1.631, 1.526], [10.394, 3.493, 2.032], [7.975, 0.585, 6.495], [1.002, 8.044, 6.915], [0.197, 3.041, 9.984], [7.935, 6.145, 1.075], [10.164, 1.87, 3.913], [6.191, 3.141, 6.372], [1.546, 0.554, 10.58], [5.159, 4.57, 4.349], [8.605, 0.036, 3.364], [8.041, 4.099, 2.982], [1.599, 6.596, 4.867], [2.586, 10.04, 5.481], [2.93, 4.266, 3.021], [2.247, 2.157, 5.102], [4.49, 7.517, 9.12], [10.112, 2.225, 7.486], [8.882, 8.564, 10.206]], "Sr": [[0.618, 4.428, 4.219], [4.004, 1.127, 9.409], [8.122, 8.297, 2.498], [1.649, 7.582, 2.481]], "Ti": [[8.96, 6.719, 10.102], [9.304, 5.013, 1.831], [7.243, 8.593, 8.704], [1.684, 10.191, 7.045], [3.665, 3.425, 4.41], [7.582, 7.233, 5.773], [9.393, 0.159, 7.664], [10.428, 10.428, 3.206], [9.148, 2.745, 9.398], [4.627, 9.194, 1.898], [2.762, 8.138, 9.68]]}}, "run_times": ["melt and quench on the learned potential PET-MAD-S 1.6 (with VASP's single points, to correct its pressure), 6 runs (96 to 104 atoms): 6,718 to 7,835 s each on 4 vCPUs (AMD EPYC).", "r²SCAN+rVV10 relaxation in VASP, 6 runs (96 to 104 atoms): 415 to 1,137 s each on 16 vCPUs (AMD EPYC, Intel Xeon).", "r²SCAN response to a field in VASP, 4 runs (96 to 104 atoms): 1,217 to 5,052 s each on 16 vCPUs (AMD EPYC).", "r²SCAN+rVV10 force constants in VASP, 4 runs (96 to 104 atoms): 661 to 1,046 s each on 16 vCPUs (AMD EPYC).", "r²SCAN+rVV10 elastic constants in VASP, 5 runs (96 to 104 atoms): 871 to 3,249 s each on 16 vCPUs (AMD EPYC).", "HSE06 levels in VASP, 4 runs (96 to 104 atoms): 196 to 644 s each on 16 vCPUs (AMD EPYC).", "r²SCAN optical spectrum in VASP, 4 runs (96 to 104 atoms): 452 to 1,016 s each on 16 vCPUs (AMD EPYC, Intel Xeon).", "r²SCAN+rVV10 elastic constants in VASP, with no result: 2,063 s on 16 vCPUs (AMD EPYC)."]}